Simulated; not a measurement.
{"formula": "KNa2BiBr6", "space_group": "R3", "property": "Bader charges", "method": {"name": "r²SCAN+rVV10, with Bader's analysis of the density", "program": "our DFT code", "known_error": "In our tests on over 100 crystals, our DFT code's and VASP's mean charges of an element differed by 0.01 e in the median, and by about 0.3 e at most, in perchlorates, where our DFT code's match a calculation with all the electrons."}, "notes": ["A Bader charge is not an oxidation state: in a salt it's usually smaller, and in an alloy it also counts how the atoms share the space.", "Our own script averages the atoms' charges, and gives any maximum of the density on a bond between two like atoms of a non-metal or metalloid to those atoms.", "The values leave out spin–orbit coupling.", "The remaining notes are on the crystal's structure and ground state.", "Without spin–orbit coupling, the gap in r²SCAN+rVV10 of a compound of Pb, Bi or Po can be far wider than the real one, as it is in PbTe and Bi₂Te₃.", "With spin–orbit coupling a gap in r²SCAN+rVV10 is usually too narrow, so it needn't be nearer the real one than the gap without."], "values": {"mean_charges_e": {"K": 0.85, "Na": 0.87, "Bi": 1.55, "Br": -0.69}, "mean_basin_volumes_Å3": {"K": 21.9, "Na": 9.6, "Bi": 22.4, "Br": 42.9}}, "structure": {"cell": {"a": 7.488, "c": 20.252}, "sites": [["K", "3a", 0, 0, 0], ["Na", "3a", 0, 0, 0.1962], ["Na", "3a", 0, 0, 0.7116], ["Bi", "3a", 0, 0, 0.5185], ["Br", "9b", 0.0064, 0.3456, 0.7789], ["Br", "9b", 0.0685, 0.717, 0.2751]], "relaxed_in": "r²SCAN+rVV10", "starting_structure": "a calculated one from the Alexandria database"}, "ground_state": {"method": "r²SCAN+rVV10", "program": "our DFT code", "energy_above_hull_meV_per_atom": 27, "magnetic_order": "none"}, "notes_on_the_results": {"notes": ["The basins leave out 2% of the cell, where the density is under 0.001 electrons per bohr³."]}, "run_times": {"this_property": ["Our DFT code, r²SCAN+rVV10 single point with Bader charges (10 atoms, 5×5×5 k-mesh): 37 s on 4 vCPUs (Intel Xeon)."]}}